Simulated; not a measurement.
{"formula": "PbTeO3", "space_group": "P4_1", "property": "dielectric response", "method": {"name": "r²SCAN perturbation theory, at 0 K", "program": "dft", "known_error": "In our tests of r²SCAN on salts of Pb or Bi, without spin–orbit coupling, the static permittivity was typically 17% from the measured one and up to 68% (12 crystals), and no electronic permittivity under 10 was compared with a measurement."}, "notes": ["r²SCAN can greatly overstate the polar distortion of a salt of Pb or Bi, and the frequencies and the static permittivity may then be well off.", "The indices and the reflectance, at normal incidence, hold well below the gap and above the vibrations, and the polarisability is by Clausius and Mossotti's relation. A single permittivity is a mean over directions, and the single index and the reflectance follow from the mean electronic permittivity. The principal indices are listed lowest first, and the birefringence is their spread.", "Tensors have x along a and y in the plane of a and b, and a Born tensor is that of the atom at its site's listed position, with a row for each direction of the field. An element's sites are numbered in the structure's order.", "The listed frequencies are harmonic, at Γ and transverse, with each degenerate set given once. Stability away from Γ wasn't calculated.", "The static permittivity is for a cell that keeps its shape, so it leaves out any part from a piezoelectric strain.", "The remaining notes are on the crystal's structure and ground state.", "The gap in r²SCAN is typically 20 to 30% too narrow, by our tests.", "With spin–orbit coupling a gap in r²SCAN is usually too narrow, so it needn't be nearer the real one than the gap without."], "caution": "Some of these results are doubtful; see the notes after them.", "structure": {"cell": {"a": 5.363, "c": 11.998}, "sites": [["Pb", "4a", 0.2442, 0.2441, 0], ["Te", "4a", 0.2497, 0.2562, 0.4913], ["O", "4a", 0.018, 0.6143, 0.3387], ["O", "4a", 0.0634, 0.8801, 0.9521], ["O", "4a", 0.1215, 0.4773, 0.5976]], "relaxed_in": "r²SCAN", "starting_structure": "a calculated one from the Materials Project"}, "values": {"static_permittivity": 23.8, "electronic_permittivity": 4.94, "ionic_permittivity": 18.9, "refractive_index": 2.22, "principal_refractive_indices": [2.194, 2.236, 2.236], "birefringence": 0.042, "reflectance_below_the_gap": 0.144, "electronic_polarisability_Å3_per_formula_unit": 11.7, "static_permittivity_tensor": [[21.8, 0, 0], [0, 21.8, 0], [0, 0, 27.8]], "electronic_permittivity_tensor": [[5.0, 0, 0], [0, 5.0, 0], [0, 0, 4.81]], "born_charges_e": [{"site": "Pb", "mean": 3.45, "tensor": [[3.61, -0.41, 0.12], [-0.46, 3.14, 0.03], [-0.17, -0.22, 3.59]]}, {"site": "Te", "mean": 3.49, "tensor": [[3.31, -0.88, 0.52], [-0.76, 3.89, 0.52], [0.64, 0.39, 3.26]]}, {"site": "O1", "mean": -2.29, "tensor": [[-2.33, -0.54, 1.0], [-0.88, -2.12, 0.54], [0.65, 0.18, -2.42]]}, {"site": "O2", "mean": -2.31, "tensor": [[-2.67, -1.19, 0.16], [-1.23, -2.4, -0.18], [0.96, 0.16, -1.86]]}, {"site": "O3", "mean": -2.34, "tensor": [[-1.89, 0.4, 0.25], [0.71, -2.54, -1.36], [0.33, -0.72, -2.57]]}], "infrared_active_frequencies_cm-1": [38, 47, 59, 62, 72, 91, 96, 106, 108, 123, 125, 155, 177, 182, 226, 235, 284, 294, 316, 327, 357, 383, 625, 643, 649, 660, 728, 746], "permittivity_that_each_adds": [0.0, 2.74, 1.2, 3.98, 2.36, 0.03, 0.0, 1.19, 3.14, 0.39, 0.07, 0.66, 0.13, 0.03, 0.37, 0.15, 0.29, 0.0, 0.16, 0.38, 0.26, 0.1, 0.21, 0.76, 0.01, 0.16, 0.09, 0.01], "other_optical_frequencies_cm-1": [38, 42, 70, 78, 115, 139, 149, 183, 242, 326, 368, 369, 635, 645, 733], "highest_polar_longitudinal_frequency_cm-1": 761}, "measured": ["Measured on PbTeO3 (plumbotellurite, α, orthorhombic): refractive index 2.23 (at 589 nm)."], "ground_state": {"method": "r²SCAN", "program": "dft", "energy_above_hull_meV_per_atom": 0, "magnetic_order": "none"}, "notes_on_the_results": {"notes": ["The k-mesh may be coarse for the vibrations. It wasn't refined further, since a small error in their forces would change the static permittivity by under 4%.", "Of the 18.9 that the ions add to the mean permittivity, 3.98 comes from the vibration at 62 cm⁻¹ (kinetic energy 81% Pb and 11% Te), 3.14 from that at 108 cm⁻¹ (43% Pb, 31% Te and 26% O) and 2.74 from that at 47 cm⁻¹ (63% Pb, 27% Te and 10% O). The polar vibrations' mean frequency, weighted by what each adds and taken over inverse squares, is 73 cm⁻¹.", "The lowest optical vibration's kinetic energy is 83% Pb, and the highest one's 92% O."]}, "run_times": {"this_property": ["r²SCAN DFPT Γ-point phonons, permittivity and Born charges with their ground state (20 atoms, 36 k-points, further k-points of its own for the field's response): 4.5 min on 4 vCPUs (Intel Xeon Platinum 8375C)."]}}